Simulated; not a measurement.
{"formula": "KHI", "space_group": "R3m", "property": "refractive index and optical absorption", "method": {"name": "r²SCAN+rVV10 by independent particles, moved to HSE06's gap, without excitons, local fields, phonons or spin–orbit coupling", "program": "dft", "known_error": "In our tests on 54 crystals with direct gaps over 1.2 eV, it missed the refractive index measured below the gap by 3% on average, while Abbe numbers were about a quarter too high, and absorption near the edge was often only half the measured."}, "notes": ["If p, d or f levels of I form a band edge, spin–orbit coupling mixes them, which can shrink the spread between polarisations.", "The onsets rest on HSE06's gap, which is too narrow in such halides, and leave out excitons, which lower a real edge and so take back part of that error. In our tests on five, that gap lay from 1.5 eV under the measured edge of absorption to 0.3 above it.", "Coordinates of k are in the reciprocal axes of the conventional cell.", "The remaining notes are on the crystal's structure and ground state.", "The gap in r²SCAN+rVV10 is typically 20 to 30% too narrow, by our tests.", "With spin–orbit coupling a gap in r²SCAN+rVV10 is usually too narrow, so it needn't be nearer the real one than the gap without."], "caution": "Some of these results are doubtful; see the notes after them.", "values": {"refractive_index_at_long_wavelengths": 1.73, "electronic_permittivity": 3.0, "refractive_index_at_589_nm": 1.77, "refractive_index_at_589_nm_by_polarisation": {"across c": 1.77, "along c": 1.78}, "birefringence_at_long_wavelengths": 0.014, "birefringence_at_589_nm": 0.013, "abbe_number": 28, "onset_of_direct_absorption_at_1_per_μm_eV": 5.49, "onset_above_band_gap_eV": 0.0, "onset_of_direct_absorption_at_10_per_μm_eV": 5.81, "direct_absorption_at_589_nm_per_μm": 0, "efficiency_of_an_ideal_solar_cell_0.5_μm_thick_by_direct_absorption_percent": 0.0}, "structure": {"cell": {"a": 4.875, "c": 25.907}, "sites": [["K", "3a", 0, 0, 0], ["K", "3a", 0, 0, 0.1683], ["H", "3a", 0, 0, 0.3214], ["H", "3a", 0, 0, 0.3503], ["I", "3a", 0, 0, 0.5817], ["I", "3a", 0, 0, 0.754]], "relaxed_in": "r²SCAN+rVV10", "starting_structure": "a calculated one from the Alexandria database"}, "ground_state": {"method": "r²SCAN+rVV10", "program": "dft", "energy_above_hull_meV_per_atom": 7, "magnetic_order": "none"}, "notes_on_the_results": {"notes": ["Every transition is moved up by 0.50 eV, which makes the least direct gap 5.49 eV, as in HSE06. That is also its band gap.", "The transition across r²SCAN+rVV10's least direct gap, at the zone-boundary point k = (0, 0, 1.5), is allowed: its Kane energy 2|p|²/m is 6.16 eV, as a mean over polarisations (9.2 across c and 0.00 along c). That is summed over the 2 transitions within about 0.03 eV of the lowest.", "Some polarisation reaches 1 per μm at 5.49 eV, and at 5.78 eV all of them do, a spread of 0.29 eV. By axis, it is first reached at 5.49 eV across c and 5.78 eV along c.", "Up to 12 eV, the mean ε₂, smoothed by 0.1 eV, has peaks of 6.1 at 7.0 eV and 4.1 at 9.2 eV.", "Spin–orbit coupling, which is left out, narrows the least direct gap by 0.34 eV, and may move the onsets by as much."]}, "run_times": {"this_property": ["HSE06 single point with band energies (6 atoms, 32 k-points, bands at 2 k-points): 14 s on 16 vCPUs (Intel Xeon).", "r²SCAN+rVV10 single point with independent-particle optics (6 atoms, 108 k-points, 59 bands, k·p interpolation between the k-points): 26 s on 4 vCPUs (Intel Xeon).", "r²SCAN+rVV10 single point with independent-particle optics (6 atoms, 108 k-points, 1 k-point for the optics, 18 empty bands): 23 s on 4 vCPUs (Intel Xeon).", "Together these used 7.0 vCPU-minutes."]}}